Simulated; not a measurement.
{"formula": "Hg3Te2S", "space_group": "Cmc2_1", "property": "dielectric response", "method": {"name": "r²SCAN perturbation theory for the field, and r²SCAN+rVV10 finite displacements for the vibrations, at 0 K", "program": "dft", "known_error": "In our tests against measurements, in r²SCAN, electronic permittivities were typically 5% off (81 crystals)."}, "notes": ["HSE06, or a U, can also open a gap in a crystal that is really a metal, and an insulator's response then doesn't apply to it."], "caution": "The crystal's structure or ground state is in some doubt; see the notes after the results.", "values": {"static_permittivity": null, "electronic_permittivity": null, "ionic_permittivity": null, "refractive_index": null, "principal_refractive_indices": null, "birefringence": null, "reflectance_below_the_gap": null, "electronic_polarisability_Å3_per_formula_unit": null, "static_permittivity_tensor": null, "electronic_permittivity_tensor": null, "born_charges_e": null, "infrared_active_frequencies_cm-1": null, "permittivity_that_each_adds": null, "other_optical_frequencies_cm-1": null, "highest_polar_longitudinal_frequency_cm-1": null}, "structure": {"cell": {"a": 13.4, "b": 7.676, "c": 7.326}, "sites": [["Hg", "4a", 0, 0.1489, 0], ["Hg", "8b", 0.1555, 0.3214, 0.455], ["Te", "8b", 0.1626, 0.328, 0.8419], ["S", "4a", 0, 0.1563, 0.3481]], "relaxed_in": "r²SCAN+rVV10", "starting_structure": "a calculated one from the Alexandria database"}, "ground_state": {"method": "r²SCAN+rVV10", "program": "dft", "energy_above_hull_meV_per_atom": 28, "magnetic_order": "none"}, "notes_on_the_results": {"notes": ["No permittivity is given. In r²SCAN+rVV10 the crystal has no gap, so it screens a steady field completely.", "The crystal has no gap in r²SCAN+rVV10, and a separate run found one of 0.13 eV in HSE06. Band gap in HSE06, with spin–orbit coupling: none, or under 0.05 eV, against 0.13 eV without it.", "The remaining notes are on the crystal's structure and ground state.", "The ground state's bands, in r²SCAN+rVV10, touch or overlap only slightly, and that functional can close a real gap."]}}